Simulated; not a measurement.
{"material": "amorphous Zr₀.₈Al₀.₂O₁.₉ on Ge", "family": "amorphous insulators on silicon, germanium and other cubic channels", "design": {"channel": "Ge", "host": "Zr", "guest": "Al", "share": 0.2, "nitrogen": 0}, "what": "one periodic stack of amorphous Zr₀.₈Al₀.₂O₁.₉ and Ge(001), with two interfaces", "formula": "Al8Zr32Ge88O92", "method": "A stack is periodic, with two abrupt interfaces on Ge(001), and has no native oxide, interlayer, hydrogen or fixed charge. The insulator has just enough extra anions to take the electrons of the faces' cut bonds. The insulator was melted and quenched between the faces by the learned potential PET-MAD, with every mass set to 25 u, under restraints that keep the channel whole, its back bonds free of anions, the anions apart and the film unpolarised. Then r²SCAN relaxed it for up to about eight steps at one k-point, with the channel's inner planes held, and lined up the two sides by the potentials at their atoms. The insulator's edges are medians over 6 cells of the glass alone, which PET-MAD quenched and r²SCAN relaxed. They are from PBE0 with 1/ε∞ of exact exchange, in one snapshot of PET-MAD's zero-point and 300 K vibrations. The channel's edges are HSE06's at r²SCAN's lattice, with the valence edge raised as spin–orbit coupling raises r²SCAN's. The code is our DFT code, but for the channel's lattice and spin–orbit shift and the glass's ε∞, which are VASP's.", "check_against_measurements": {"summary": "This method failed its check, against internal photoemission from one group on 12 channels and photoemission from seven groups on silicon. Between channels, a change in the insulator's conduction edge over the channel's valence edge was 0.68 eV off (root mean square), where 0.5 was allowed and predicting no change gives 0.70. A change of insulator was 0.69 eV off for electrons, against 0.64, and 0.87 for holes, against 0.92. Without silica, both were about twice as far off as predicting no change. Against internal photoemission, the conduction edges of insulators other than silica lay 0.5 eV too low on silicon, on average, and 0.5 eV too high on germanium. Barriers for holes were 0.7 eV too high on average, and Al₂O₃'s and HfO₂'s on silicon 0.9 to 2.3 eV too high. Nine of the alloy channels weren't compared, SiGe among them. The channel's gap, which the barrier for electrons subtracts, is unchecked, as are the density, the permittivity and the bonds.", "properties": {}}, "caveats": ["The potential feels no long-range field, and it sets where the ions near the interface end up, and so the interface's dipole. Melting eight pairs again in r²SCAN moved their mean barriers by up to 0.7 eV, and the standard errors leave that out.", "A stack has a gap if r²SCAN gives it over 0.3 eV at its one k-point. The others are averaged in, and the mean is unsound if they are the majority.", "By our own rule, a cell is partly crystallised if its cations' strongest Bragg peak is over half a perfect crystal's. Glassy ones have 0.15 to 0.4 of it, and some lie between.", "The hybrid's gaps of these glasses can miss those of real films by about 2 eV either way. Silica's is 9.9 eV against a measured 8.9 (Afanas'ev and Stesmans, 2000)."], "this_stack": {"electron_barrier_ev": 2.315, "hole_barrier_ev": 2.864, "r2scan_gap_at_one_k_point_ev": 0.813}, "mean_of_all_stacks": {"electron_barrier_ev": 2.214, "hole_barrier_ev": 2.964, "percent_with_a_gap": 90.0}, "partly_crystallised": false, "strongest_bragg_peak_of_the_cations": 0.294, "mean_atom_of_the_channel_faces": {"bonds_to_insulator_anions": 2.188, "bonds_to_insulator_cations": 0.0, "bonds_along_the_face": 0.0, "share_with_under_four_bonds": 0.0}, "largest_force_left_ev_angstrom": 0.128, "quench_ps": 13.8, "structure_from_learned_potential": {"lattice_angstrom": [[11.361, 0.0, 0.0], [0.0, 11.361, 0.0], [0.0, 0.0, 28.927]], "sites_fractional": [["Ge", 0.9883, 0.9758, 0.4955], ["Ge", 0.2669, 0.2617, 0.4945], ["Ge", 0.9819, 0.4949, 0.5084], ["Ge", 0.2729, 0.7702, 0.5005], ["Ge", 0.5184, 0.0209, 0.4914], ["Ge", 0.7647, 0.2507, 0.4955], ["Ge", 0.4687, 0.4762, 0.4822], ["Ge", 0.7811, 0.7716, 0.4877], ["Ge", 0.1194, 0.383, 0.4494], ["Ge", 0.3719, 0.1225, 0.4429], ["Ge", 0.1267, 0.8644, 0.4449], ["Ge", 0.3683, 0.6346, 0.4408], ["Ge", 0.6305, 0.3711, 0.4436], ["Ge", 0.8826, 0.1203, 0.4446], ["Ge", 0.6297, 0.8788, 0.4428], ["Ge", 0.8848, 0.6169, 0.4436], ["Ge", 0.0039, 0.2526, 0.3963], ["Ge", 0.2451, 0.9967, 0.395], ["Ge", 0.0007, 0.748, 0.3934], ["Ge", 0.2453, 0.5005, 0.3947], ["Ge", 0.501, 0.2482, 0.3941], ["Ge", 0.7522, 0.0042, 0.3936], ["Ge", 0.5035, 0.752, 0.3939], ["Ge", 0.7501, 0.5014, 0.3944], ["Ge", 0.125, 0.125, 0.3436], ["Ge", 0.375, 0.375, 0.3436], ["Ge", 0.125, 0.625, 0.3436], ["Ge", 0.375, 0.875, 0.3436], ["Ge", 0.625, 0.125, 0.3436], ["Ge", 0.875, 0.375, 0.3436], ["Ge", 0.625, 0.625, 0.3436], ["Ge", 0.875, 0.875, 0.3436], ["Ge", 0.0, 0.0, 0.2946], ["Ge", 0.25, 0.25, 0.2946], ["Ge", 0.0, 0.5, 0.2946], ["Ge", 0.25, 0.75, 0.2946], ["Ge", 0.5, 0.0, 0.2946], ["Ge", 0.75, 0.25, 0.2946], ["Ge", 0.5, 0.5, 0.2946], ["Ge", 0.75, 0.75, 0.2946], ["Ge", 0.125, 0.375, 0.2455], ["Ge", 0.375, 0.125, 0.2455], ["Ge", 0.125, 0.875, 0.2455], ["Ge", 0.375, 0.625, 0.2455], ["Ge", 0.625, 0.375, 0.2455], ["Ge", 0.875, 0.125, 0.2455], ["Ge", 0.625, 0.875, 0.2455], ["Ge", 0.875, 0.625, 0.2455], ["Ge", 0.0, 0.25, 0.1964], ["Ge", 0.25, 0.0, 0.1964], ["Ge", 0.0, 0.75, 0.1964], ["Ge", 0.25, 0.5, 0.1964], ["Ge", 0.5, 0.25, 0.1964], ["Ge", 0.75, 0.0, 0.1964], ["Ge", 0.5, 0.75, 0.1964], ["Ge", 0.75, 0.5, 0.1964], ["Ge", 0.125, 0.125, 0.1473], ["Ge", 0.375, 0.375, 0.1473], ["Ge", 0.125, 0.625, 0.1473], ["Ge", 0.375, 0.875, 0.1473], ["Ge", 0.625, 0.125, 0.1473], ["Ge", 0.875, 0.375, 0.1473], ["Ge", 0.625, 0.625, 0.1473], ["Ge", 0.875, 0.875, 0.1473], ["Ge", 0.0063, 0.9982, 0.0968], ["Ge", 0.2482, 0.2553, 0.0949], ["Ge", 0.0029, 0.5006, 0.0969], ["Ge", 0.2528, 0.7479, 0.0965], ["Ge", 0.5015, 0.004, 0.0974], ["Ge", 0.7522, 0.2494, 0.0974], ["Ge", 0.5045, 0.5009, 0.0958], ["Ge", 0.7437, 0.7539, 0.098], ["Ge", 0.1349, 0.3905, 0.0438], ["Ge", 0.3806, 0.1317, 0.0474], ["Ge", 0.1264, 0.8693, 0.0459], ["Ge", 0.3925, 0.639, 0.0471], ["Ge", 0.6295, 0.3724, 0.0463], ["Ge", 0.8907, 0.1347, 0.0499], ["Ge", 0.6367, 0.8925, 0.0477], ["Ge", 0.8709, 0.6279, 0.052], ["Ge", 0.9998, 0.2672, 0.9967], ["Ge", 0.2762, 0.9823, 0.0018], ["Ge", 0.967, 0.7684, 0.0012], ["Ge", 0.2791, 0.5115, 0.9972], ["Ge", 0.525, 0.2328, 0.995], ["Ge", 0.7755, 0.0129, 0.9982], ["Ge", 0.5029, 0.7854, 0.9971], ["Ge", 0.7791, 0.4799, 0.0004], ["O", 0.9437, 0.8433, 0.7119], ["O", 0.1741, 0.8082, 0.7955], ["O", 0.2197, 0.7614, 0.6293], ["O", 0.7735, 0.2184, 0.5576], ["Zr", 0.3346, 0.8674, 0.5942], ["O", 0.4203, 0.9636, 0.6427], ["Al", 0.2917, 0.8437, 0.7598], ["O", 0.2449, 0.4816, 0.7167], ["O", 0.4875, 0.0664, 0.7106], ["O", 0.4561, 0.2957, 0.8454], ["Zr", 0.6324, 0.3552, 0.8221], ["O", 0.7649, 0.1942, 0.7238], ["O", 0.4311, 0.8514, 0.785], ["O", 0.5186, 0.5246, 0.5375], ["O", 0.4853, 0.0717, 0.8063], ["O", 0.0486, 0.9276, 0.888], ["O", 0.6304, 0.1327, 0.5022], ["O", 0.9844, 0.6845, 0.9517], ["O", 0.1715, 0.4188, 0.7936], ["Al", 0.0923, 0.6096, 0.9232], ["O", 0.8549, 0.2175, 0.6466], ["O", 0.8934, 0.0403, 0.7611], ["O", 0.3651, 0.4558, 0.6152], ["O", 0.6907, 0.4551, 0.6964], ["O", 0.5738, 0.7236, 0.837], ["O", 0.7058, 0.1786, 0.815], ["O", 0.8877, 0.372, 0.9755], ["O", 0.5802, 0.7566, 0.7142], ["Zr", 0.4269, 0.4102, 0.9033], ["O", 0.9997, 0.269, 0.7371], ["Zr", 0.8586, 0.0598, 0.6812], ["O", 0.4781, 0.5395, 0.7018], ["Al", 0.3546, 0.9708, 0.9082], ["O", 0.044, 0.2006, 0.9451], ["O", 0.9013, 0.4339, 0.638], ["Zr", 0.3218, 0.0828, 0.6854], ["O", 0.666, 0.9308, 0.7895], ["O", 0.117, 0.6878, 0.7082], ["O", 0.8054, 0.6627, 0.6535], ["O", 0.9991, 0.7494, 0.6275], ["O", 0.7466, 0.2849, 0.8883], ["Zr", 0.096, 0.6302, 0.5874], ["O", 0.366, 0.402, 0.9713], ["O", 0.808, 0.0564, 0.9388], ["O", 0.5927, 0.7412, 0.9522], ["O", 0.5818, 0.5119, 0.7827], ["O", 0.4357, 0.7093, 0.627], ["Zr", 0.8317, 0.787, 0.599], ["O", 0.0323, 0.0351, 0.6748], ["Zr", 0.9188, 0.3136, 0.5917], ["Zr", 0.2124, 0.3602, 0.6082], ["Zr", 0.8291, 0.874, 0.7697], ["O", 0.8498, 0.9369, 0.6249], ["O", 0.6456, 0.79, 0.6222], ["Al", 0.1423, 0.1077, 0.5811], ["O", 0.0379, 0.055, 0.543], ["O", 0.8802, 0.3777, 0.5212], ["Zr", 0.8854, 0.5292, 0.7957], ["O", 0.142, 0.7031, 0.8783], ["Zr", 0.6354, 0.624, 0.6718], ["O", 0.7781, 0.7505, 0.8971], ["Zr", 0.5812, 0.9187, 0.6698], ["Zr", 0.3225, 0.6648, 0.8793], ["Zr", 0.6253, 0.103, 0.7575], ["Zr", 0.9387, 0.6598, 0.7002], ["Zr", 0.643, 0.6339, 0.8979], ["O", 0.8808, 0.8695, 0.5212], ["O", 0.2417, 0.0332, 0.9452], ["Al", 0.0746, 0.8156, 0.8429], ["O", 0.7012, 0.9735, 0.8732], ["Zr", 0.5509, 0.6874, 0.571], ["O", 0.7936, 0.5328, 0.8561], ["Zr", 0.1056, 0.1044, 0.8907], ["Zr", 0.3437, 0.1726, 0.822], ["Zr", 0.8442, 0.353, 0.6994], ["Zr", 0.5394, 0.9135, 0.8408], ["Zr", 0.3124, 0.6073, 0.6682], ["O", 0.3432, 0.6243, 0.8105], ["O", 0.1903, 0.2493, 0.8592], ["O", 0.3305, 0.708, 0.7296], ["O", 0.6512, 0.0518, 0.6326], ["O", 0.2453, 0.2155, 0.5544], ["O", 0.0377, 0.6121, 0.8035], ["O", 0.2722, 0.0412, 0.8598], ["O", 0.2018, 0.663, 0.5355], ["O", 0.0723, 0.2329, 0.607], ["O", 0.2152, 0.0105, 0.6205], ["O", 0.7471, 0.5209, 0.9431], ["Al", 0.1322, 0.398, 0.8552], ["O", 0.3825, 0.8339, 0.8808], ["O", 0.2745, 0.1831, 0.7551], ["O", 0.7172, 0.9662, 0.7106], ["O", 0.2509, 0.2532, 0.6675], ["O", 0.9465, 0.6182, 0.5491], ["O", 0.4936, 0.009, 0.5523], ["O", 0.0806, 0.4393, 0.5625], ["O", 0.5198, 0.2604, 0.9346], ["O", 0.5533, 0.2898, 0.7569], ["O", 0.2718, 0.472, 0.8764], ["O", 0.5993, 0.5416, 0.6126], ["Zr", 0.171, 0.321, 0.7349], ["O", 0.2491, 0.9031, 0.5346], ["Zr", 0.6574, 0.1283, 0.9081], ["O", 0.8788, 0.8835, 0.977], ["Zr", 0.8675, 0.4119, 0.8987], ["O", 0.4968, 0.0322, 0.8979], ["O", 0.4234, 0.7694, 0.5369], ["O", 0.3727, 0.3719, 0.5097], ["O", 0.7919, 0.3742, 0.7786], ["O", 0.4534, 0.5918, 0.9138], ["Zr", 0.1898, 0.6012, 0.7695], ["Al", 0.5026, 0.4333, 0.5895], ["Al", 0.5631, 0.4287, 0.7311], ["O", 0.3909, 0.8898, 0.9741], ["O", 0.9687, 0.1318, 0.8482], ["O", 0.9206, 0.8394, 0.8276], ["O", 0.7117, 0.7279, 0.541], ["O", 0.2262, 0.6107, 0.9538], ["O", 0.8245, 0.6806, 0.7563], ["O", 0.2425, 0.9401, 0.715], ["Zr", 0.0964, 0.8769, 0.6729], ["O", 0.586, 0.4616, 0.8751], ["O", 0.1646, 0.5226, 0.6364], ["Zr", 0.495, 0.6777, 0.7736], ["O", 0.9649, 0.3729, 0.8361], ["Zr", 0.8548, 0.8983, 0.8976], ["O", 0.6375, 0.1202, 0.982], ["Zr", 0.8871, 0.2046, 0.7951], ["Zr", 0.6132, 0.1403, 0.5773], ["O", 0.0474, 0.4702, 0.9044], ["O", 0.9468, 0.495, 0.7267], ["O", 0.5364, 0.2866, 0.592]]}, "structure_after_r2scan": {"lattice_angstrom": [[11.361, 0.0, 0.0], [0.0, 11.361, 0.0], [0.0, 0.0, 28.927]], "sites_fractional": [["Ge", 0.983, 0.9729, 0.4935], ["Ge", 0.263, 0.2583, 0.4943], ["Ge", 0.9616, 0.4946, 0.4954], ["Ge", 0.2661, 0.7611, 0.5004], ["Ge", 0.5178, 0.0225, 0.4903], ["Ge", 0.7648, 0.249, 0.4949], ["Ge", 0.466, 0.471, 0.4807], ["Ge", 0.7737, 0.7713, 0.4871], ["Ge", 0.1174, 0.3812, 0.45], ["Ge", 0.3678, 0.1197, 0.4429], ["Ge", 0.1238, 0.8602, 0.4458], ["Ge", 0.3678, 0.6323, 0.4413], ["Ge", 0.6284, 0.3664, 0.444], ["Ge", 0.8796, 0.12, 0.4443], ["Ge", 0.6256, 0.8793, 0.4426], ["Ge", 0.8692, 0.6218, 0.4387], ["Ge", 0.0024, 0.2513, 0.3955], ["Ge", 0.242, 0.9929, 0.3944], ["Ge", 0.9996, 0.7478, 0.3922], ["Ge", 0.2438, 0.4994, 0.3946], ["Ge", 0.4985, 0.2455, 0.3937], ["Ge", 0.7508, 0.0034, 0.393], ["Ge", 0.5018, 0.7499, 0.3932], ["Ge", 0.7425, 0.4964, 0.3921], ["Ge", 0.125, 0.125, 0.3436], ["Ge", 0.375, 0.375, 0.3436], ["Ge", 0.125, 0.625, 0.3436], ["Ge", 0.375, 0.875, 0.3436], ["Ge", 0.625, 0.125, 0.3436], ["Ge", 0.875, 0.375, 0.3436], ["Ge", 0.625, 0.625, 0.3436], ["Ge", 0.875, 0.875, 0.3436], ["Ge", 0.0, 0.0, 0.2946], ["Ge", 0.25, 0.25, 0.2946], ["Ge", 0.0, 0.5, 0.2946], ["Ge", 0.25, 0.75, 0.2946], ["Ge", 0.5, 0.0, 0.2946], ["Ge", 0.75, 0.25, 0.2946], ["Ge", 0.5, 0.5, 0.2946], ["Ge", 0.75, 0.75, 0.2946], ["Ge", 0.125, 0.375, 0.2455], ["Ge", 0.375, 0.125, 0.2455], ["Ge", 0.125, 0.875, 0.2455], ["Ge", 0.375, 0.625, 0.2455], ["Ge", 0.625, 0.375, 0.2455], ["Ge", 0.875, 0.125, 0.2455], ["Ge", 0.625, 0.875, 0.2455], ["Ge", 0.875, 0.625, 0.2455], ["Ge", 0.0, 0.25, 0.1964], ["Ge", 0.25, 0.0, 0.1964], ["Ge", 0.0, 0.75, 0.1964], ["Ge", 0.25, 0.5, 0.1964], ["Ge", 0.5, 0.25, 0.1964], ["Ge", 0.75, 0.0, 0.1964], ["Ge", 0.5, 0.75, 0.1964], ["Ge", 0.75, 0.5, 0.1964], ["Ge", 0.125, 0.125, 0.1473], ["Ge", 0.375, 0.375, 0.1473], ["Ge", 0.125, 0.625, 0.1473], ["Ge", 0.375, 0.875, 0.1473], ["Ge", 0.625, 0.125, 0.1473], ["Ge", 0.875, 0.375, 0.1473], ["Ge", 0.625, 0.625, 0.1473], ["Ge", 0.875, 0.875, 0.1473], ["Ge", 0.006, 0.9969, 0.0972], ["Ge", 0.2487, 0.2532, 0.0955], ["Ge", 0.0029, 0.4985, 0.0974], ["Ge", 0.252, 0.7466, 0.0969], ["Ge", 0.5024, 0.002, 0.0975], ["Ge", 0.7519, 0.248, 0.0976], ["Ge", 0.5042, 0.4995, 0.0963], ["Ge", 0.7437, 0.7516, 0.0985], ["Ge", 0.1313, 0.3843, 0.0436], ["Ge", 0.3774, 0.1265, 0.0473], ["Ge", 0.1223, 0.8645, 0.0458], ["Ge", 0.3878, 0.6331, 0.0472], ["Ge", 0.626, 0.3678, 0.0461], ["Ge", 0.8855, 0.128, 0.0497], ["Ge", 0.6331, 0.8854, 0.0471], ["Ge", 0.8676, 0.6218, 0.0524], ["Ge", 0.9946, 0.2601, 0.9974], ["Ge", 0.2725, 0.9759, 0.0026], ["Ge", 0.963, 0.7604, 0.0017], ["Ge", 0.2756, 0.5033, 0.9977], ["Ge", 0.5225, 0.2241, 0.996], ["Ge", 0.7717, 0.0044, 0.9984], ["Ge", 0.4977, 0.7778, 0.9972], ["Ge", 0.7754, 0.4742, 0.0008], ["O", 0.9304, 0.83, 0.7096], ["O", 0.1667, 0.7961, 0.7961], ["O", 0.2136, 0.7515, 0.6312], ["O", 0.7745, 0.2169, 0.5571], ["Zr", 0.3245, 0.8561, 0.5946], ["O", 0.4118, 0.9509, 0.6427], ["Al", 0.283, 0.8321, 0.7598], ["O", 0.2366, 0.4719, 0.7174], ["O", 0.4794, 0.0543, 0.7112], ["O", 0.4511, 0.2831, 0.8463], ["Zr", 0.6268, 0.3469, 0.8221], ["O", 0.7597, 0.1861, 0.7236], ["O", 0.4218, 0.8391, 0.7853], ["O", 0.5134, 0.5201, 0.5363], ["O", 0.4783, 0.0613, 0.8062], ["O", 0.0405, 0.9148, 0.8887], ["O", 0.6311, 0.1321, 0.5014], ["O", 0.9792, 0.6712, 0.9537], ["O", 0.164, 0.407, 0.7944], ["Al", 0.0865, 0.5987, 0.9238], ["O", 0.8542, 0.2137, 0.6467], ["O", 0.8871, 0.03, 0.7613], ["O", 0.3619, 0.446, 0.6157], ["O", 0.6866, 0.4494, 0.6963], ["O", 0.5658, 0.7126, 0.8368], ["O", 0.6991, 0.1695, 0.815], ["O", 0.8825, 0.3655, 0.9764], ["O", 0.5722, 0.749, 0.714], ["Zr", 0.4196, 0.3986, 0.9037], ["O", 0.9924, 0.2581, 0.7383], ["Zr", 0.8555, 0.055, 0.6812], ["O", 0.4731, 0.531, 0.7027], ["Al", 0.3471, 0.9592, 0.9087], ["O", 0.0346, 0.192, 0.9454], ["O", 0.9004, 0.431, 0.6391], ["Zr", 0.3127, 0.0696, 0.6851], ["O", 0.6589, 0.9217, 0.7889], ["O", 0.1032, 0.6816, 0.7098], ["O", 0.7942, 0.659, 0.653], ["O", 0.99, 0.734, 0.6245], ["O", 0.7391, 0.2738, 0.889], ["Zr", 0.0879, 0.6103, 0.5852], ["O", 0.3624, 0.393, 0.9723], ["O", 0.7998, 0.0449, 0.9386], ["O", 0.5832, 0.7336, 0.9511], ["O", 0.5759, 0.5022, 0.7829], ["O", 0.4318, 0.6962, 0.6271], ["Zr", 0.8227, 0.7842, 0.5993], ["O", 0.0275, 0.0218, 0.6765], ["Zr", 0.9221, 0.3128, 0.5909], ["Zr", 0.2076, 0.3492, 0.6097], ["Zr", 0.8221, 0.8644, 0.7683], ["O", 0.8428, 0.9344, 0.6241], ["O", 0.6373, 0.7854, 0.6214], ["Al", 0.1379, 0.0994, 0.58], ["O", 0.0331, 0.0507, 0.5412], ["O", 0.8772, 0.3721, 0.5175], ["Zr", 0.8784, 0.5213, 0.796], ["O", 0.1354, 0.6935, 0.8795], ["Zr", 0.6247, 0.6173, 0.6706], ["O", 0.7721, 0.7387, 0.8967], ["Zr", 0.575, 0.9141, 0.6695], ["Zr", 0.3156, 0.6539, 0.8792], ["Zr", 0.6187, 0.0946, 0.7572], ["Zr", 0.9285, 0.6445, 0.6985], ["Zr", 0.6346, 0.6236, 0.8975], ["O", 0.8764, 0.8654, 0.5196], ["O", 0.2355, 0.0238, 0.9459], ["Al", 0.0668, 0.8037, 0.8432], ["O", 0.6927, 0.9628, 0.8731], ["Zr", 0.546, 0.6817, 0.5699], ["O", 0.7848, 0.5177, 0.8561], ["Zr", 0.0984, 0.0932, 0.8912], ["Zr", 0.3366, 0.1606, 0.823], ["Zr", 0.8392, 0.3444, 0.6996], ["Zr", 0.5319, 0.9035, 0.8401], ["Zr", 0.3079, 0.5962, 0.6673], ["O", 0.3349, 0.6119, 0.8104], ["O", 0.1841, 0.2379, 0.861], ["O", 0.3214, 0.6963, 0.7295], ["O", 0.6416, 0.049, 0.633], ["O", 0.2405, 0.2092, 0.5535], ["O", 0.0321, 0.5982, 0.8065], ["O", 0.2633, 0.0285, 0.8604], ["O", 0.2001, 0.6529, 0.5369], ["O", 0.0686, 0.2199, 0.6083], ["O", 0.21, 0.0024, 0.6194], ["O", 0.7403, 0.5122, 0.9435], ["Al", 0.1248, 0.3862, 0.8559], ["O", 0.3749, 0.8225, 0.8815], ["O", 0.266, 0.1725, 0.7572], ["O", 0.7121, 0.9599, 0.7101], ["O", 0.2455, 0.2403, 0.6696], ["O", 0.9493, 0.5999, 0.5414], ["O", 0.4947, 0.0077, 0.5509], ["O", 0.079, 0.4207, 0.5687], ["O", 0.5129, 0.2493, 0.9356], ["O", 0.5493, 0.2812, 0.7566], ["O", 0.2644, 0.4603, 0.8771], ["O", 0.5951, 0.5344, 0.6111], ["Zr", 0.1647, 0.3099, 0.7358], ["O", 0.242, 0.894, 0.5346], ["Zr", 0.6493, 0.1178, 0.9081], ["O", 0.8716, 0.8727, 0.9773], ["Zr", 0.8607, 0.4, 0.8993], ["O", 0.4881, 0.0216, 0.8975], ["O", 0.4176, 0.7636, 0.5375], ["O", 0.369, 0.3684, 0.5085], ["O", 0.7861, 0.3653, 0.7787], ["O", 0.4452, 0.5806, 0.9141], ["Zr", 0.1812, 0.5895, 0.7695], ["Al", 0.4971, 0.4278, 0.5879], ["Al", 0.5598, 0.42, 0.731], ["O", 0.3852, 0.8821, 0.9751], ["O", 0.9624, 0.1178, 0.8485], ["O", 0.9135, 0.8291, 0.8268], ["O", 0.7094, 0.7222, 0.5406], ["O", 0.2209, 0.6001, 0.9541], ["O", 0.8199, 0.6676, 0.7566], ["O", 0.2334, 0.9271, 0.7149], ["Zr", 0.0869, 0.8605, 0.6732], ["O", 0.5779, 0.4509, 0.8755], ["O", 0.1626, 0.5153, 0.6374], ["Zr", 0.4859, 0.6667, 0.7729], ["O", 0.9576, 0.3573, 0.8376], ["Zr", 0.8472, 0.8876, 0.897], ["O", 0.632, 0.1101, 0.9825], ["Zr", 0.8814, 0.1946, 0.7956], ["Zr", 0.6143, 0.137, 0.5766], ["O", 0.0404, 0.4598, 0.9048], ["O", 0.944, 0.4839, 0.7281], ["O", 0.5344, 0.2821, 0.5897]]}, "definitions": "The barrier for holes is the channel's valence edge less the insulator's, and that for electrons is the insulator's conduction edge less the channel's. By our own rule, the glass's valence edge passes over one filled level for every 20 anions, which in oxides usually puts it 0.2 to 0.7 eV under the highest, and with nitrogen can put it further. Its conduction edge passes over up to as many empty levels that are spread over fewer than ten atoms.", "run_times": ["r²SCAN and HSE06 on the channel's crystal in our DFT code (8 atoms): 44 s on 16 vCPUs (Intel Xeon).", "melt, quench and vibrations of the glass with PET-MAD, 6 runs (116 atoms): 927 to 3,151 s each on 4 vCPUs (AMD EPYC, Intel Xeon).", "r²SCAN relaxation of the glass in our DFT code, 6 runs (116 atoms): 116 to 660 s each on 16 vCPUs (AMD EPYC, Intel Xeon).", "levels of the glass in our DFT code, once with HSE06 and twice with dielectric-dependent PBE0, 6 runs (116 atoms): 345 to 671 s each on 16 vCPUs (AMD EPYC, Intel Xeon).", "melt and quench of the insulator on the channel with PET-MAD, 10 runs (220 atoms): 418 to 1,483 s each on 16 vCPUs (AMD EPYC, Intel Xeon).", "r²SCAN relaxation of the stack in our DFT code, 10 runs (220 atoms): 241 to 523 s each on 16 vCPUs (Intel Xeon)."]}